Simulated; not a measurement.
{"formula": "EuPt2As2", "space_group": "P4/nmm", "property": "Mössbauer parameters", "of": {"nucleus": "151Eu"}, "method": {"name": "r²SCAN", "program": "dft", "known_error": "In our tests its isomer shifts missed 26 measured ones by 1.3 mm/s on average, of a range of 14."}, "notes": ["The parameters are for atoms at rest. Velocities are for the γ ray of 21.54 keV. The coupling is eQVzz, for the ground level's tabulated quadrupole moment Q of +903 mb (Stone, IAEA, INDC(NDS)-0833, 2021).", "The isomer shift is against EuF₃, from the density at the nucleus by a straight line that is fitted to the measured shifts of 26 sites. It spreads the shifts of Eu(II) about half as widely again as they are measured. For Eu(III) it has held only in oxides and a fluoride. Beside Cl and Br, r²SCAN left that ion partly divalent, and its shift 4 mm/s too low. We haven't compared this nucleus's calculated couplings with measured ones.", "Spin–orbit coupling is left out, which can move the gradients at and beside Eu and Pt. In our tests it moved some heavy elements' by next to nothing, and Bi's in Bi₂Se₃ by over half.", "The gradients are those of the magnetic state, whose order, uneven filling of the orbitals or slight distortion can give a site a gradient or an asymmetry that the structure's symmetry forbids.", "In a metal, Eu that is really trivalent or of intermediate valence can come out too nearly divalent, with a shift that is several mm/s too low.", "The remaining notes are on the crystal's structure and ground state.", "r²SCAN puts Eu's filled 4f levels too high, which narrows the gap of a compound of divalent Eu or closes it, and its volume can be 5% too small.", "r²SCAN can choose the wrong magnetic order in a metal."], "values": {"sites": {"Eu": {"isomer_shift_mm_per_s": -10.6, "quadrupole_coupling_mm_per_s": -1.8, "Vzz_1e21_V_per_m2": -1.43, "asymmetry": 0.06, "Vzz_axis": "along c (towards a neighbouring Pt)"}}}, "structure": {"origin_choice": 2, "cell": {"a": 4.464, "c": 9.817}, "sites": [["Eu", "2c", 0.25, 0.25, 0.2513], ["Pt", "2a", 0.75, 0.25, 0], ["Pt", "2c", 0.25, 0.25, 0.6186], ["As", "2b", 0.75, 0.25, 0.5], ["As", "2c", 0.25, 0.25, 0.8696]], "relaxed_in": "r²SCAN", "starting_structure": "a calculated one from the Materials Project"}, "ground_state": {"method": "r²SCAN", "program": "dft", "energy_above_hull_meV_per_atom": 70, "magnetic_order": "antiferromagnetic"}, "notes_on_the_results": {"notes": ["No hyperfine field is given, since in our tests at Eu and Gd its contact part was 3 to 8 times the whole measured field."]}, "run_times": {"this_property": ["r²SCAN single point with electric field gradients, 2 runs (20 atoms, spin-polarised): 59 s (256 k-points) and 80 s (490 k-points) on 16 vCPUs (AMD EPYC)."]}}